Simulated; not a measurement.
{"formula": "Fr4RuO4", "space_group": "I4/m", "property": "electric field gradients and quadrupole couplings", "method": {"name": "r²SCAN+rVV10", "program": "dft", "known_error": "In our tests on 74 crystals, none a known magnet or with a U, 83 quadrupole couplings lay typically 10% from the measured ones, but small ones can be far off, and in four salts with nearly degenerate d orbitals Fe's Mössbauer splittings were mostly 1.6 to 3 times too large."}, "notes": ["The gradients are for atoms at rest. Vzz is the tensor's principal value of largest size. A coupling is the size of eQVzz/h, for the isotope's tabulated quadrupole moment Q (Stone, IAEA, INDC(NDS)-0833, 2021).", "We haven't compared a gradient at Fr with measurement, so the known error doesn't cover it.", "The gradients are those of the magnetic state, whose order, uneven filling of the orbitals or slight distortion can give a site a gradient or an asymmetry that the structure's symmetry forbids. Where it makes a site's atoms differ, the largest is given. An NQR line leaves out the hyperfine field of that order, which would split it.", "The values leave out spin–orbit coupling.", "The remaining notes are on the crystal's structure and ground state.", "Nearly all the compounds of Fr from which the hull is built are copies of like elements' compounds, so a missing competing phase is likelier than usual.", "Without a U, the gap in r²SCAN+rVV10 of a compound with moments on an open d shell can be several times too narrow.", "The magnetic orders were compared without spin–orbit coupling, which is strong on Ru, and can change which is lowest.", "r²SCAN+rVV10 can choose the wrong magnetic order, or give one to a crystal that really has none."], "caution": "Some of these results are doubtful; see the notes after them.", "values": {"sites": {"Fr": {"Vzz_1e21_V_per_m2": 23.0, "asymmetry": 0.24}, "Ru": {"Vzz_1e21_V_per_m2": 0.52, "asymmetry": 0.0, "isotope": "101Ru", "quadrupole_coupling_size_MHz": 5.83, "highest_NQR_line_MHz": 1.75}, "O": {"Vzz_1e21_V_per_m2": -1.72, "asymmetry": 0.96, "Vzz_axis": "at right angles to c", "isotope": "17O", "quadrupole_coupling_size_MHz": 1.07, "highest_NQR_line_MHz": 0.284}}}, "structure": {"cell": {"a": 8.742, "c": 5.991}, "sites": [["Fr", "8h", 0.2017, 0.3927, 0], ["Ru", "2a", 0, 0, 0], ["O", "8h", 0.0667, 0.7934, 0]], "relaxed_in": "r²SCAN+rVV10", "starting_structure": "a guess, made by putting other elements into another crystal's structure, with its cell estimated from like compounds, by learned potentials and a fit to DFT's volumes"}, "ground_state": {"method": "r²SCAN+rVV10", "program": "dft", "energy_above_hull_meV_per_atom": 0, "magnetic_order": "antiferromagnetic"}, "notes_on_the_results": {"notes": ["By Löwdin's projections, O's p orbital along the axis of Vzz holds 1.70 electrons, and the two across it 1.70 each on average. These counts move charge from anions to cations, so they compare only between sites with like neighbours, and to about 0.03 electron. In our tests an imbalance of under 0.2 electron followed the gradient poorly.", "Where the asymmetry is near 1, Vzz's sign and axis say little."]}, "run_times": {"this_property": ["r²SCAN+rVV10 single point with electric field gradients (18 atoms, 128 k-points, spin-polarised): 77 s on 16 vCPUs (Intel Xeon).", "r²SCAN+rVV10 single point (18 atoms, 128 k-points, spin-polarised): 99 s on 16 vCPUs (Intel Xeon).", "Together these used 47 vCPU-minutes."]}}